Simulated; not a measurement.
{"formula": "SrYBS4", "space_group": "P2_1/m", "property": "Bader charges", "method": {"name": "r²SCAN, with Bader's analysis of the density", "program": "our DFT code", "known_error": "In our tests on over 100 crystals, our DFT code's and VASP's mean charges of an element differed by 0.01 e in the median, and by about 0.3 e at most, in perchlorates, where our DFT code's match a calculation with all the electrons."}, "notes": ["A Bader charge is not an oxidation state: in a salt it's usually smaller, and in an alloy it also counts how the atoms share the space.", "Our own script averages the atoms' charges, and gives any maximum of the density on a bond between two like atoms of a non-metal or metalloid to those atoms.", "The remaining notes are on the crystal's structure and ground state.", "The gap in r²SCAN is typically 20 to 30% too narrow, by our tests."], "values": {"mean_charges_e": {"Sr": 1.58, "Y": 2.04, "B": 1.62, "S": -1.31}, "mean_basin_volumes_Å3": {"Sr": 18.8, "Y": 14.4, "B": 3.7, "S": 27.5}}, "structure": {"cell": {"a": 6.156, "b": 6.296, "c": 7.953, "beta": 107.51}, "sites": [["Sr", "2e", 0.2202, 0.25, 0.429], ["Y", "2e", 0.2707, 0.25, 0.947], ["B", "2e", 0.717, 0.25, 0.8107], ["S", "2e", 0.8935, 0.25, 0.0597], ["S", "2e", 0.906, 0.25, 0.651], ["S", "4f", 0.4839, 0.509, 0.2355]], "relaxed_in": "r²SCAN", "starting_structure": "a calculated one from the Alexandria database"}, "ground_state": {"method": "r²SCAN", "program": "our DFT code", "energy_above_hull_meV_per_atom": 35, "magnetic_order": "none"}, "run_times": {"this_property": ["Our DFT code, r²SCAN single point with Bader charges (14 atoms, 120 k-points): 35 s on 4 vCPUs (AMD EPYC)."]}}